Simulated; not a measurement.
{"formula": "RbLiSnSe3", "space_group": "P2_1/m", "property": "band gap", "method": {"name": "HSE06, without phonons or spin–orbit coupling, but for the values that name the coupling", "program": "dft", "known_error": "In our tests on 150 semiconductors to which it gave 1 to 4 eV, HSE06 missed the measured gap by 0.3 eV on average, and was up to about 1 eV too narrow in ionic ones."}, "notes": ["The change that spin–orbit coupling makes to the gap is from HSE06 made self-consistent with it.", "In our tests on 16 gaps under 4 eV, HSE06 with the coupling was 0.2 eV narrower than measured on average, and it can be 1 eV narrower in an ionic crystal."], "structure": {"cell": {"a": 8.985, "b": 4.076, "c": 9.57, "beta": 111.24}, "sites": [["Rb", "2e", 0.2291, 0.25, 0.2698], ["Li", "2e", 0.0802, 0.25, 0.5962], ["Sn", "2e", 0.6838, 0.25, 0.1489], ["Se", "2e", 0.1212, 0.25, 0.8719], ["Se", "2e", 0.5334, 0.25, 0.8526], ["Se", "2e", 0.7788, 0.25, 0.4421]], "relaxed_in": "r²SCAN+rVV10", "starting_structure": "a calculated one from the Open Quantum Materials Database"}, "values": {"band_gap_eV": 1.54, "gap_type": "direct", "valence_top_at": "Γ", "conduction_bottom_at": "Γ", "least_direct_gap_eV": 1.54, "band_gap_with_spin_orbit_eV": 1.49, "least_direct_gap_with_spin_orbit_eV": 1.49}, "ground_state": {"method": "r²SCAN+rVV10", "program": "dft", "energy_above_hull_meV_per_atom": 34, "band_gap_eV": 1.08, "band_gap_with_spin_orbit_eV": 1.05, "magnetic_order": "none"}, "run_times": {"this_property": ["HSE06 single point with band energies (12 atoms, 48 k-points, bands at 4 k-points): 18 s on 16 vCPUs (AMD EPYC).", "HSE06 single point (12 atoms, 12 k-points): 14 s on 16 vCPUs (Intel Xeon).", "HSE06+SOC single point (12 atoms, 12 k-points): 99 s on 16 vCPUs (Intel Xeon).", "Together these used 35 vCPU-minutes."]}}